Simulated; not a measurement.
{"formula": "NaLiCe2Br8", "space_group": "P2/m", "property": "effective masses", "method": {"name": "r²SCAN+U without spin–orbit coupling or phonons, as the bare bands' conductivity masses, averaged over each edge's carriers at 300 K", "program": "The DFT code and BoltzTraP2 26.3.1"}, "notes": ["A carrier's mass is the harmonic mean over directions.", "The distance to the next band is the least at one k-point, among the states within 0.1 eV of the edge.", "The moments are held in their order, which a real crystal may have lost at 300 K. Another order, even of nearly the same energy, can halve or double a heavy mass.", "Values are capped at 50 mₑ. A heavier mass is only rough, and the interpolation's noise can make it far too light.", "These masses can depend strongly on the U, and with the same U two codes differed by a quarter in one of our tests. Real carriers in such a crystal may hop as small polarons, which are left out.", "Coordinates of k are in the reciprocal axes of the conventional cell.", "The remaining notes are on the crystal's structure and ground state.", "In our tests on UO₂, CeO₂ and CeF₃, the gap in r²SCAN+U was about 1 to 3 eV too narrow (against the measured gaps in Chen and Kaltsoyannis, J. Phys. Chem. C 126, 11426, 2022; Lukens et al., Chemical Science, 2023; and Itoh et al., Journal of Luminescence, 2009).", "r²SCAN+U can choose the wrong magnetic order, or give one to a crystal that really has none."], "caution": "Some of these results are doubtful; see the notes after them.", "values": {"electron_mass_mₑ": 27, "electron_masses_by_direction_mₑ": {"along b": 9.7, "at 18° from [101]": "over 50", "at 20° from [10−1]": "over 50"}, "electron_density_of_states_mass_mₑ": 18, "effective_density_of_conduction_states_at_300_K_per_cm3": 1.9e+21, "conduction_bottom_at": "zone-boundary point k = (0.5, 0.5, −0.5)", "distance_to_the_next_conduction_band_of_its_spin_eV": 0.01, "hole_mass_mₑ": "over 50", "hole_masses_by_direction_mₑ": {"at 8° from a": "over 50", "at 8° from the normal to the ab plane": "over 50", "along b": "over 50"}, "hole_density_of_states_mass_mₑ": 32, "effective_density_of_valence_states_at_300_K_per_cm3": 4.5e+21, "valence_top_at": "zone-boundary point k = (0, 0.5, 0)", "distance_to_the_next_valence_band_of_its_spin_eV": 1.05}, "structure": {"cell": {"a": 6.639, "b": 8.819, "c": 6.921, "beta": 93.03}, "sites": [["Na", "1a", 0, 0, 0], ["Li", "1b", 0, 0.5, 0], ["Ce", "2l", 0.5, 0.2536, 0.5], ["Br", "2m", 0.2706, 0, 0.6628], ["Br", "2n", 0.2658, 0.5, 0.6693], ["Br", "4o", 0.224, 0.2648, 0.1663]], "relaxed_in": "r²SCAN+U (U = 1 eV on Ce)", "starting_structure": "a calculated one from the Alexandria database"}, "ground_state": {"method": "r²SCAN+U", "program": "dft", "energy_above_hull_meV_per_atom": 50, "magnetic_order": "antiferromagnetic", "kind_of_order_is_decided_in_this_method": false}, "notes_on_the_results": {"notes": ["Electrons, whose edge lies at the zone-boundary point k = (0.5, 0.5, −0.5): 9.68 mₑ along b, 190 at 18° from [101] and 810 at 20° from [10−1], with a harmonic mean of 27.3. Their density-of-states mass, with all bands and valleys, is 17.9 mₑ. At the edge's own wavevector, the next band of its spin lies 0.10 eV higher. Among the states within 0.1 eV of the edge, that vertical distance falls to about 0.01 eV.", "The valence band comes within 0.02 eV of its top at the zone-boundary point k = (0.5, 0.5, −0.5) too.", "Holes, whose edge lies at the zone-boundary point k = (0, 0.5, 0): 3600 mₑ at 8° from a, 15000 at 8° from the normal to the ab plane and 70000 along b, with a harmonic mean of 8400. Their band comes within 0.02 eV of that edge at the zone-boundary point k = (0.5, 0.5, −0.5), where the gap counts as direct. Their density-of-states mass, with all bands and valleys, is 32.0 mₑ. At the edge's own wavevector, the next band of its spin lies 1.12 eV lower. Among the states within 0.1 eV of the edge, that vertical distance falls to about 1.05 eV.", "HSE06 puts the conduction bottom at Γ, so the electrons' masses may differ from these.", "HSE06 puts the valence top at Γ, so the holes' masses may differ from these.", "The gap of these bands, 2.06 eV, is well under HSE06's, 4.47, so their edges may be other states than the real ones, or have other shapes.", "The conduction band may be cerium's 4f, which r²SCAN misplaces.", "The remaining notes are on the crystal's structure and ground state.", "The magnetic order is undecided, since the lowest states are too close to rank with confidence.", "The gap depends on the order: in r²SCAN+U and on the same k-points, another state, with a net moment of 2.0 μB per formula unit, has a gap that is 0.06 eV narrower."], "on_the_method": {"known_error": "We have no test on magnets or on bands as narrow as its electrons' and holes', whose masses depend strongly on the functional and the U, and whose real carriers often hop as small polarons."}}, "run_times": {"this_property": ["r²SCAN+U single point with band energies, 4 runs (12 atoms, 96 k-points, spin-polarised): from 2.1 min (bands at 168 k-points) to 5.1 min (bands at 320 k-points) on 16 vCPUs (Intel Xeon), summing to 14 min.", "BoltzTraP2, band interpolation and Boltzmann transport (12 atoms, 8 bands, 176 irreducible k-points): 3 s on 4 vCPUs (AMD EPYC).", "Together these used 3.7 vCPU-hours."]}}